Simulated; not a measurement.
{"formula": "POF", "space_group": "P2_1", "property": "spin–orbit splittings at the band edges", "method": {"name": "r²SCAN with spin–orbit coupling", "program": "dft", "known_error": "In our tests on 11 semiconductors with no atom heavier than tellurium, r²SCAN's split-off energies were typically 5% under the measured ones (in Carrier and Wei, arXiv:cond-mat/0403409), while its gaps are usually too narrow, and its spin splittings have had only one test against measurement (Sakano et al., arXiv:1205.3005)."}, "notes": ["The bands, and so the gap, were made self-consistent with spin–orbit coupling, with no atom moved.", "Coordinates of k are in the reciprocal axes of the conventional cell.", "The remaining notes are on the crystal's structure and ground state.", "The gap in r²SCAN+rVV10 is typically 20 to 30% too narrow, by our tests."], "caution": "The crystal's structure or ground state is in some doubt; see the notes after the results.", "values": {"r²SCAN_gap_without_the_coupling_eV": 4.24, "r²SCAN_gap_with_the_coupling_eV": 4.23, "valence_top_at": "Γ", "conduction_bottom_at": "near k = (0.44, 0, −0.04)", "valence_spin_splitting_meV": 0, "valence_spin_splitting_coefficient_α_eV_Å": "under 0.05", "conduction_spin_splitting_meV": 10, "conduction_spin_splitting_coefficient_α_eV_Å": 0.05}, "structure": {"cell": {"a": 4.545, "b": 4.298, "c": 4.873, "beta": 106.96}, "sites": [["P", "2a", 0.0522, 0, 0.2215], ["O", "2a", 0.1312, 0.7855, 0.9685], ["F", "2a", 0.3848, 0.1521, 0.323]], "relaxed_in": "r²SCAN+rVV10", "starting_structure": "a calculated one from the Alexandria database"}, "ground_state": {"method": "r²SCAN+rVV10", "program": "dft", "energy_above_hull_meV_per_atom": 127, "magnetic_order": "none"}, "notes_on_the_results": {"notes": ["Without the coupling, neither edge is a threefold level that lies clear of the other bands, so no split-off energy is given.", "Spins at the valence edge: the band's two branches lie within 1 meV of each other. Near Γ they have no splitting that is linear in k, or one with a coefficient under 0.05 eV Å. The fit gives about 0.017, which is too small to be resolved here.", "Spins at the conduction edge: the band's two branches lie 10 meV apart. The edge lies 0.119 Å⁻¹ from the zone-boundary point k = (0.5, 0, 0), where time reversal makes them meet, and 5.0 meV lower than the band there. Near that point they part by 2αk, with a linear coefficient α of 0.05 eV Å roughly along [2 0 3] and under 0.05 across it. The spins mix Rashba's pattern with Dresselhaus's. Their component along any one axis makes up at most 85% of their squared length, with each direction of k weighted by its splitting squared. Rashba's pattern makes up 43% of the spins' squared length, with the same weights.", "The remaining notes are on the crystal's structure and ground state.", "The crystal's relaxation moved far from the starting structure.", "The crystal's relaxation began in space group P1 with 6 atoms in the primitive cell, and ended within 0.03 Å of the higher symmetry of space group P2_1."]}, "run_times": {"this_property": ["r²SCAN single point, 2 runs (6 atoms): 5 s (96 k-points) and 10 s (420 k-points) on 4 vCPUs (AMD EPYC).", "r²SCAN single point with band energies, 4 runs (6 atoms, 96 k-points): from 5 s (bands at 20 k-points) to 9 s (bands at 192 k-points) on 4 vCPUs (AMD EPYC), summing to 25 s.", "r²SCAN+SOC single point with band energies (6 atoms, 96 k-points, with a search for the band edges over many further k-points): 8 s on 16 vCPUs (AMD EPYC).", "Together these used 4.8 vCPU-minutes."]}}